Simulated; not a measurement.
{"property": "XPS core-level shifts at a defect", "host": "Hf₀.₅Zr₀.₅O₂ in hafnia's polar orthorhombic form, with Hf and Zr in alternate (001) planes", "formula": "HfZrO4", "space_group": "Pc", "defect": "C on a site of O next to an interstitial H", "symbol": "C_O–H_i(-1)", "charge": -1, "series": ["Core-level shifts of C in Hf₀.₅Zr₀.₅O₂ in hafnia's polar orthorhombic form, with Hf and Zr in alternate (001) planes", "Core-level shifts of the host's atoms around a guest on a site of O next to an interstitial H in Hf₀.₅Zr₀.₅O₂ in hafnia's polar orthorhombic form, with Hf and Zr in alternate (001) planes"], "method": "Every value is calculated by DFT, and not measured, in the plane-wave PAW program VASP 6.6.1. The cell has 144 sites, on a lattice from r²SCAN in our DFT code, with one mean-value k-point, a cutoff of 410 eV and the PAW files C, H, Hf_sv_GW, O and Zr_sv. The start is the lowest state of this charge in an earlier search of many sites, shapes and spins, in r²SCAN and HSE06. Its relaxation is in the meta-GGA r²SCAN, as a closed shell. That state's bonds, charges and core levels are used to choose at most three atoms, within 5.5 Å of the defect. On that structure, r²SCAN, the screened hybrid HSE06 and the GGA PBEsol give each one's binding energy as the difference of two total energies (ΔSCF), without and with a whole core hole. Its electron leaves the cell, the valence electrons relax, and the atoms and the other core electrons are held. The hole has no spin, and there is no spin–orbit coupling. Such an energy holds a constant of the PAW file, so only its shift is given, from a reference in the same supercell. Our own code aligns each cell with the perfect one by its far atoms' core levels, and takes out the potential of a charged defect's images, as Kumagai and Oba's point charges (Phys. Rev. B 89, 195205) in the crystal's calculated static permittivity. Bader charges are from critic2, with the smooth valence density summed in the whole density's basins, so they can differ from all-electron ones. The warm-ups start from neutral atoms' density, which in a charged cell draws a harmless warning from VASP's mixer (BRMIX).", "definitions": "A positive shift is to a higher binding energy. It's that between two peaks of one sample, with one Fermi level, in the limit of few defects. A defect that moves the Fermi level also moves all the peaks together, which isn't counted. A charged defect's own potential is counted, with no screening by free carriers or by a nearby defect of the other sign. The initial-state part is from the Kohn–Sham core level in the ground state, and the screening part is the rest, which is negative where the electrons screen the hole better than at the reference. The final state is the one that an SCF with a closed shell reached, and there are no satellites, widths or intensities. Few atoms lie beside a dilute defect, so a shift doesn't show that its peak could be seen. A small v is a vacancy.", "lab_check": "This method missed its lab check, whose mark was a mean miss of 25%. On 36 shifts of a host's atom with one or two known bonds changed, r²SCAN's mean miss was 0.63 eV, or 56% of the measured shifts' mean size (59% in HSE06 and 52% in PBEsol). Of the 34 that were measured at 0.3 eV or more, it gave 33 the right sign and 1 almost no shift, but it gave the smaller shift of Si–H in silicon the wrong sign. All are lines of O, C, Si, Ge or As, so no metal's line was checked, and none was measured at a lone defect in a bulk crystal. They are of the same bond at a surface, at an interface or in a film, where its strain, screening and charge differ. Our shift was too large in 13 of the 14 where our defect was charged (mostly O–H), and too small in 15 of the 22 where it was neutral. On 6 shifts between two forms of a guest, mostly in heavily doped or implanted samples, r²SCAN's mean miss was 2.55 eV (89%), with every sign right. Most of that miss is from two shifts in SiO₂ between forms of opposite charge, which it made about 2.5 times too large.", "known_error": "In our tests in r²SCAN, a cell about twice as large moved 35 shifts at 16 charged defects by a mean 0.02 eV (1.5% of their mean size) and at most 0.08, and 12 shifts at 6 neutral ones by a mean 0.04 eV (6%) and at most 0.15, at a deep defect in silicon. A cutoff of 600 eV with harder PAW files for the light elements moved 20 shifts by a mean 0.01 eV (0.7%). Like atoms' core levels in the perfect cells differ by up to 0.04 eV, and mostly by under 0.01, so a shift of under 0.1 eV means little. Searching 61 defects again, with three times the random moves, found a lower state at 7 of their 183 stable charges (4%).", "notes": ["H has no core level.", "In our tests on a few gas molecules, this PAW file for Hf, with its frozen core, made Hf 4f shifts from the HfO₂ molecule's line about 0.3 eV (19%) larger than all-electron ΔSCF's in PySCF."], "lines": [{"line": "C 1s", "atom": "C1", "which": "the defect's own C", "neighbours_in_r²SCAN": "1 H at 1.10 Å, 2 Hf at 2.18 to 2.20 Å, 2 Zr at 2.20 to 2.22 Å and 6 O at 2.62 to 2.82 Å", "Bader_charge_in_r²SCAN_e": -1.48, "against": "the line of C_O(-2) in the same crystal", "shift_eV": {"r²SCAN": 1.11, "HSE06": 1.13, "PBEsol": 0.98}, "agreement_between_methods": "The three methods agree on the sign. They span 0.15 eV, or 14% of their mean size.", "parts_in_r²SCAN_eV": {"initial_state": 0.85, "screening": 0.26}, "alignment_and_images_included_in_r²SCAN_eV": 0.15, "reference_sites_in_r²SCAN": [{"neighbours": "2 Hf at 2.09 to 2.15 Å, 2 Zr at 2.10 to 2.13 Å and 3 O at 2.63 to 2.64 Å", "Bader_charge_e": -1.77}]}, {"line": "Hf 4f", "atom": "Hf4", "which": "the Hf whose bonds the defect changes most, or one of several such, which is on or near a site of its own, 2.2 Å from the nearest part of the defect", "neighbours_in_r²SCAN": "6 O at 2.04 to 2.27 Å, 1 C at 2.18 Å and 1 H at 2.18 Å", "Bader_charge_in_r²SCAN_e": 2.55, "against": "the line of Hf in the perfect crystal", "shift_eV": {"r²SCAN": -0.73, "HSE06": -0.76, "PBEsol": -0.68}, "agreement_between_methods": "The three methods agree on the sign. They span 0.08 eV, or 11% of their mean size.", "parts_in_r²SCAN_eV": {"initial_state": -0.51, "screening": -0.22}, "alignment_and_images_included_in_r²SCAN_eV": -0.11, "reference_sites_in_r²SCAN": [{"neighbours": "7 O at 2.04 to 2.25 Å", "Bader_charge_e": 2.66}]}, {"line": "O 1s", "atom": "O8", "which": "of the O at and around the defect, the one with the largest initial-state shift, which is on or near a site of its own, 2.3 Å from the nearest part of the defect", "neighbours_in_r²SCAN": "2 Hf at 2.08 to 2.21 Å, 2 Zr at 2.19 to 2.33 Å and 1 C at 2.62 Å", "Bader_charge_in_r²SCAN_e": -1.34, "against": "the line of O on the same kind of site in the perfect crystal", "shift_eV": {"r²SCAN": -0.42, "HSE06": -0.43, "PBEsol": -0.38}, "shift_from_the_mean_line_of_all_its_sites_eV": {"r²SCAN": -0.19, "HSE06": -0.18, "PBEsol": -0.15}, "agreement_between_methods": "The three methods agree on the sign. They span 0.05 eV, or 12% of their mean size.", "parts_in_r²SCAN_eV": {"initial_state": -0.35, "screening": -0.07}, "alignment_and_images_included_in_r²SCAN_eV": -0.11, "reference_sites_in_r²SCAN": [{"share": 0.25, "neighbours": "2 Hf at 2.12 to 2.24 Å and 2 Zr at 2.15 to 2.26 Å", "Bader_charge_e": -1.34, "shift_from_the_mean_eV": 0.21}, {"is_this_atom's": true, "share": 0.25, "neighbours": "2 Hf at 2.13 to 2.25 Å and 2 Zr at 2.13 to 2.26 Å", "Bader_charge_e": -1.34, "shift_from_the_mean_eV": 0.23}, {"share": 0.25, "neighbours": "2 Hf at 2.04 to 2.13 Å and 1 Zr at 2.17 Å", "Bader_charge_e": -1.32, "shift_from_the_mean_eV": -0.22}, {"share": 0.25, "neighbours": "2 Zr at 2.04 to 2.16 Å and 1 Hf at 2.13 Å", "Bader_charge_e": -1.32, "shift_from_the_mean_eV": -0.22}]}], "structure_in_r²SCAN": {"shape": "One C lies on a 4-fold site of O, with 1 H at 1.10 Å, 2 Hf at 2.18 to 2.20 Å, 2 Zr at 2.20 to 2.22 Å and 6 O at 2.62 to 2.82 Å. One H lies between the sites, with 1 C at 1.10 Å, 1 O at 1.88 Å and 1 Hf at 2.18 Å. Those two atoms are 1.10 Å apart. The site of O that holds C is of kind 1 of 4, which has 2 Hf at 2.12 to 2.24 Å and 2 Zr at 2.15 to 2.26 Å in the perfect crystal.", "largest_force_eV_per_Å": 0.02, "triplet_above_the_closed_shell_at_this_structure_and_k_point_eV": 3.24, "nearest_and_most_shifted_atoms": {"columns": "atom, x, y and z (Å from the defect's middle), Bader charge (e), and initial-state shift (eV; C 1s, Hf 4f, O 1s and Zr 3d) from its own site in the perfect crystal, or for one of the defect's own atoms from its reference", "rows": ["C1 -0.291 0.358 -0.298 -1.48 +0.85", "H2 0.291 -0.358 0.298 +0.01 –", "O3 1.678 -1.615 0.144 -1.33 -0.19", "Hf4 1.128 -0.521 -1.706 +2.55 -0.51", "Zr5 0.768 1.833 0.947 +2.53 -0.67", "Hf6 -1.465 1.728 -1.562 +2.60 -0.29", "Zr7 -1.915 -0.526 0.930 +2.55 -0.65", "O8 -0.504 0.431 2.308 -1.34 -0.35", "O9 -1.043 -2.327 0.271 -1.32 -0.29", "O10 2.417 0.780 -0.367 -1.34 -0.24", "O11 -0.988 2.865 0.165 -1.31 -0.17", "O12 -0.438 0.440 -2.941 -1.34 -0.10", "O13 -2.993 0.867 -0.345 -1.34 -0.17", "O14 2.146 0.796 2.205 -1.35 -0.15", "Zr15 0.768 -3.245 0.921 +2.65 -0.22", "O16 0.215 -2.240 2.759 -1.33 -0.13", "O17 -2.426 3.458 -2.317 -1.33 -0.26"]}, "references": {"C_O(-2)": "One C lies on a 4-fold site of O, with 2 Hf at 2.09 to 2.15 Å, 2 Zr at 2.10 to 2.13 Å and 3 O at 2.63 to 2.64 Å. The site of O that holds C is of kind 1 of 4, which has 2 Hf at 2.12 to 2.24 Å and 2 Zr at 2.15 to 2.26 Å in the perfect crystal."}, "primitive_cell_Å": ["0.0000 5.0511 0.0000", "-0.0077 0.0000 5.0781", "5.2654 0.0000 -0.0080"], "supercell_matrix": [[-2, 1, -1], [1, -2, -1], [-1, -2, 1]], "nearest_image_Å": 12.5}, "run_times": ["r²SCAN relaxation in VASP, with core levels and a triplet's single point, 2 runs (144 to 145 atoms): 993 to 1,208 s each on 16 vCPUs (AMD EPYC, Intel Xeon).", "r²SCAN relaxation of the perfect cell in VASP, with core levels (144 atoms): 748 s on 16 vCPUs (AMD EPYC).", "r²SCAN single point in VASP, and its Bader charges in critic2, 3 runs (144 to 145 atoms): 215 to 341 s each on 16 vCPUs (AMD EPYC, Intel Xeon).", "r²SCAN single points without a core hole and with each, in VASP, from a semilocal warm-up, 4 runs (144 to 145 atoms): 438 to 1,105 s each on 16 vCPUs (AMD EPYC).", "HSE06 single point without a core hole, in VASP, from a semilocal warm-up, 3 runs (144 to 145 atoms): 1,204 to 1,379 s each on 16 vCPUs (AMD EPYC).", "HSE06 single point with a core hole, in VASP, from a semilocal warm-up, 9 runs (144 to 145 atoms): 953 to 1,742 s each on 16 vCPUs (AMD EPYC, Intel Xeon).", "PBEsol single points without a core hole and with each, in VASP, from a semilocal warm-up, 4 runs (144 to 145 atoms): 208 to 651 s each on 16 vCPUs (AMD EPYC).", "PBEsol single point without a core hole, in VASP, from a semilocal warm-up (144 atoms): 122 s on 16 vCPUs (AMD EPYC)."]}